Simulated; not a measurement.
{"material": "amorphous SiO₂/largely crystalline HfO₂ with an oxide layer of Nb", "family": "dipole layers between amorphous silica and largely crystalline hafnia", "design": {"dopant": "Nb", "codopant": null, "share": 50}, "added_cations_1e14_per_cm2": {"Nb": 7.26}, "method": "Learned potentials made this structure. NEP89 quenched the two films, and PET-MAD relaxed them, and then, with every mass set to 25 u, melted the middle of the stack at 5000 K, held it at 3200 K for 4.5 ps, cooled it to 1400 K in 9 ps and then to 100 K, and relaxed it. r²SCAN at 500 eV (PAW, Γ point, dipole correction) then relaxed it for up to 12 steps, towards 0.12 eV/Å. Atoms tagged 0 stayed where the potentials put them, and those tagged 2 moved as one body. The undoped stacks' and crystalline oxides' values were calculated beforehand in the DFT code, with the same PAW files. A threshold shift is the vacuum step of a blank, which is the same stack with a layer of HfO₂, less this stack's.", "check_against_measurements": "This method missed its check: for six elements, differences between mean shifts were 0.32 V off, where 0.25 was allowed and predicting no change gives 0.44. That supports a large change's direction, and not its size. The other quantities are unchecked. No measured shift was compared for Nb.", "limits": "There is no silicon channel, gate metal or fixed charge, and the layer was put at the interface by hand. The potentials have no explicit long-range electrostatics. PET-MAD's energies favour large dipoles more than r²SCAN's do, so it probably exaggerates differences between layers. The slab's free faces can set its gap. The melt's height is fixed by an assumed volume for each oxide, which the added thickness mostly repeats.", "note": "This is one small glass. Its step scatters from glass to glass by 0.6 to 1.2 V, depending on the layer, so only the mean of many is a prediction. A state's shares are as the DFT code divides it among the atoms, and another division would give other shares.", "zero_of_the_shifts": "The blank only adds HfO₂ to HfO₂, which should shift nothing, yet its vacuum step lies 0.26 ± 0.05 V from that of the stack with no layer, for an unknown cause. So the zero of these shifts is unsure by about that much, and those from the blank were mostly more negative than the measured ones. This layer's mean shift is negative from the blank and positive from the stack with no layer, so the calculation doesn't show which way it moves a threshold.", "threshold_shift_of_all_cells_V": {"mean": -0.194, "standard_error": 0.054, "cells": 128, "mean_from_the_stack_with_no_layer": 0.071}, "r2SCAN": {"vacuum_step_hafnia_less_silica_eV": -1.121, "slab_gap_eV": 2.952, "highest_filled_state_shares": {"O": 0.95, "Si": 0.0, "Hf": 0.05, "Nb": 0.0}, "lowest_empty_state_shares": {"O": 0.33, "Si": 0.01, "Hf": 0.0, "Nb": 0.65}, "threshold_shift_V": -0.307, "largest_force_left_eV_per_angstrom": 0.062, "dopants": {"Nb": {"effective_coordination_number": 4.93, "oxygen_bond_angstrom": 1.93, "share_of_its_oxygens_on_Si": 0.36, "share_of_its_oxygens_on_Hf": 0.42}}, "Si_O_Si_bridges": 42, "oxygens_on_one_Si": 12, "O_O_bonds": 0}, "structure_from_the_learned_potentials": {"cell_angstrom": [10.5, 10.5, 30.0], "elements": "O Si Si Si O O O Si O O O Si Si O Si O Si Si Si O Si O O Si O O O Si Si O O O O O Si O O Si O O Si O O O O Si O O Si O O O O Si O Si O O O Si Si O O Si O O O O O O O O O O O O O O O Hf O O O Hf O O O Hf O O Hf O Hf O O O O Hf O O O Hf O O Hf O O Hf Hf Hf O O O Hf O Hf O O O O O Hf Hf Hf Hf O O O Hf Hf O O Hf O O O Hf Hf Hf O Hf O O O O O O Nb O O O Nb O O Nb Nb O O Nb O O O Nb O O O O Nb Nb O O O", "tags": "0011110000011011100100011010011000111010011111001101010011111000110111101221211111121212122121112112222112212112212122121212211112221222112122211111111111111111111111111111", "positions_angstrom": [[3.377, 3.662, 6.048], [4.443, 4.417, 7.032], [7.271, 6.714, 9.146], [3.284, 1.005, 13.968], [6.114, 8.418, 12.131], [0.254, 7.381, 13.699], [4.053, 10.207, 8.497], [3.452, 9.07, 7.494], [10.32, 10.194, 5.862], [0.429, 7.787, 7.145], [9.6, 4.135, 7.36], [2.226, 9.38, 12.156], [3.672, 0.235, 9.967], [0.727, 4.237, 5.404], [3.75, 4.983, 12.477], [3.411, 1.817, 9.879], [10.05, 8.807, 13.226], [1.226, 7.245, 8.493], [0.24, 4.218, 8.478], [2.311, 5.462, 13.087], [5.361, 7.169, 6.976], [0.87, 9.965, 8.317], [9.397, 2.346, 5.371], [9.548, 8.55, 10.22], [0.403, 1.551, 10.184], [4.699, 8.564, 6.59], [8.462, 2.41, 10.868], [9.644, 3.925, 5.773], [10.428, 0.563, 8.992], [0.787, 9.795, 12.729], [9.352, 10.097, 9.736], [4.219, 6.012, 6.909], [7.773, 5.666, 8.004], [6.551, 6.678, 5.984], [0.672, 2.654, 13.7], [5.817, 2.744, 10.409], [10.165, 4.014, 9.928], [0.819, 9.331, 6.816], [4.504, 4.154, 13.643], [2.749, 7.837, 8.332], [1.814, 3.294, 6.251], [8.437, 7.774, 9.361], [3.408, 10.149, 13.019], [6.983, 0.812, 12.131], [4.727, 6.207, 12.059], [1.829, 6.91, 13.694], [6.019, 4.172, 6.639], [0.948, 5.666, 8.59], [6.99, 2.379, 11.504], [4.919, 10.465, 10.946], [9.992, 1.498, 7.738], [9.257, 8.473, 11.823], [1.41, 1.772, 5.84], [4.278, 3.188, 9.98], [2.364, 9.515, 6.366], [7.235, 5.285, 6.494], [2.519, 7.857, 12.535], [2.192, 2.08, 13.481], [0.492, 7.871, 9.844], [10.038, 2.741, 10.887], [6.227, 6.783, 12.012], [4.112, 3.984, 8.557], [5.928, 7.349, 8.504], [10.37, 1.303, 6.157], [6.904, 6.203, 10.652], [10.145, 1.461, 14.046], [1.483, 3.366, 7.849], [6.83, 3.293, 12.796], [2.447, 9.894, 10.641], [0.166, 3.209, 12.277], [3.58, 4.076, 11.143], [8.346, 4.826, 5.378], [6.948, 4.049, 18.883], [3.389, 5.239, 22.812], [10.388, 10.488, 22.808], [8.601, 1.339, 20.991], [6.887, 7.766, 22.621], [10.349, 6.539, 19.075], [3.387, 9.826, 19.105], [3.27, 8.104, 20.453], [5.047, 6.629, 20.762], [1.693, 1.379, 20.833], [2.884, 7.073, 18.584], [10.388, 3.765, 24.197], [1.555, 9.131, 20.716], [8.637, 2.471, 24.569], [6.989, 6.574, 18.973], [1.638, 1.102, 23.091], [1.566, 3.892, 20.703], [5.137, 7.724, 24.577], [3.389, 3.764, 24.194], [1.842, 1.419, 17.723], [5.14, 1.101, 23.091], [4.576, 8.417, 16.826], [10.336, 9.344, 18.843], [5.197, 1.281, 21.025], [3.387, 2.512, 22.608], [8.573, 0.031, 19.164], [7.137, 7.636, 16.28], [1.642, 4.911, 24.628], [3.388, 10.486, 22.805], [8.638, 6.357, 23.108], [1.637, 2.471, 24.562], [5.256, 0.274, 17.31], [1.577, 5.34, 19.224], [8.638, 10.168, 24.625], [10.389, 5.241, 22.816], [6.857, 7.919, 20.465], [10.387, 9.021, 24.204], [1.386, 0.156, 19.196], [6.887, 1.257, 19.121], [5.138, 2.47, 24.563], [10.381, 2.516, 22.61], [8.643, 5.323, 19.168], [5.139, 4.91, 24.627], [10.336, 7.989, 20.462], [10.379, 7.768, 22.622], [8.635, 7.725, 24.583], [9.617, 2.158, 16.52], [6.887, 2.514, 22.609], [9.186, 9.577, 14.354], [8.638, 1.104, 23.094], [6.961, 2.727, 20.508], [5.14, 6.353, 23.105], [6.89, 3.763, 24.196], [8.548, 9.124, 20.619], [5.12, 9.154, 20.765], [6.662, 9.279, 18.821], [3.657, 1.514, 17.004], [3.388, 9.019, 24.2], [6.89, 5.239, 22.813], [1.639, 10.166, 24.622], [10.356, 2.709, 20.512], [5.137, 10.166, 24.623], [1.635, 7.725, 24.575], [8.64, 4.912, 24.629], [5.347, 5.237, 19.207], [3.427, 2.92, 20.536], [6.888, 9.019, 24.203], [5.244, 3.86, 20.802], [1.638, 6.354, 23.105], [6.889, 10.486, 22.808], [3.386, 7.764, 22.62], [8.597, 6.605, 20.946], [10.147, 1.313, 19.094], [6.042, 9.691, 14.675], [9.087, 5.129, 16.957], [5.832, 3.1, 14.505], [4.134, 1.832, 18.974], [3.028, 0.472, 15.426], [4.83, 6.671, 14.881], [6.525, 6.269, 15.139], [10.397, 3.951, 18.797], [4.835, 1.423, 13.605], [5.197, 0.113, 19.441], [10.477, 4.006, 16.726], [8.689, 3.913, 20.685], [4.869, 5.666, 17.222], [5.65, 10.17, 12.656], [6.821, 4.429, 15.425], [0.547, 3.755, 14.874], [7.296, 1.687, 14.933], [3.585, 6.918, 16.723], [7.112, 6.404, 13.337], [8.104, 10.284, 16.899], [1.545, 4.989, 17.154], [3.441, 4.465, 19.166], [8.878, 0.893, 15.351], [6.364, 9.412, 16.472], [1.726, 6.627, 20.919], [4.614, 2.852, 15.931], [2.318, 7.084, 15.243]]}, "structure_after_r2SCAN": {"cell_angstrom": [10.5, 10.5, 30.0], "elements": "O Si Si Si O O O Si O O O Si Si O Si O Si Si Si O Si O O Si O O O Si Si O O O O O Si O O Si O O Si O O O O Si O O Si O O O O Si O Si O O O Si Si O O Si O O O O O O O O O O O O O O O Hf O O O Hf O O O Hf O O Hf O Hf O O O O Hf O O O Hf O O Hf O O Hf Hf Hf O O O Hf O Hf O O O O O Hf Hf Hf Hf O O O Hf Hf O O Hf O O O Hf Hf Hf O Hf O O O O O O Nb O O O Nb O O Nb Nb O O Nb O O O Nb O O O O Nb Nb O O O", "tags": "0011110000011011100100011010011000111010011111001101010011111000110111101221211111121212122121112112222112212112212122121212211112221222112122211111111111111111111111111111", "positions_angstrom": [[3.377, 3.662, 6.048], [4.443, 4.417, 7.032], [7.274, 6.713, 9.134], [3.304, 0.884, 13.882], [6.167, 8.332, 12.068], [0.294, 7.274, 13.631], [4.053, 10.207, 8.497], [3.452, 9.07, 7.494], [10.32, 10.194, 5.862], [0.429, 7.787, 7.145], [9.6, 4.135, 7.36], [2.246, 9.281, 12.096], [3.675, 0.215, 9.965], [0.727, 4.237, 5.404], [3.805, 4.894, 12.476], [3.41, 1.792, 9.872], [10.083, 8.699, 13.184], [1.226, 7.245, 8.493], [0.24, 4.218, 8.478], [2.352, 5.366, 13.051], [5.361, 7.169, 6.976], [0.87, 9.965, 8.317], [9.397, 2.346, 5.371], [9.54, 8.542, 10.205], [0.425, 1.546, 10.172], [4.699, 8.564, 6.59], [8.469, 2.375, 10.81], [9.644, 3.925, 5.773], [10.428, 0.563, 8.992], [0.817, 9.686, 12.693], [9.36, 10.098, 9.748], [4.219, 6.012, 6.909], [7.773, 5.666, 8.004], [6.551, 6.678, 5.984], [0.69, 2.525, 13.636], [5.836, 2.68, 10.346], [10.168, 4.007, 9.926], [0.819, 9.331, 6.816], [4.527, 4.038, 13.636], [2.749, 7.837, 8.332], [1.814, 3.294, 6.251], [8.422, 7.795, 9.334], [3.446, 10.009, 12.965], [7.012, 0.731, 12.049], [4.783, 6.12, 12.068], [1.87, 6.819, 13.62], [6.019, 4.172, 6.639], [0.948, 5.666, 8.59], [6.999, 2.306, 11.447], [4.93, 10.407, 10.915], [9.992, 1.498, 7.738], [9.253, 8.41, 11.8], [1.41, 1.772, 5.84], [4.296, 3.149, 9.955], [2.364, 9.515, 6.366], [7.235, 5.285, 6.494], [2.531, 7.746, 12.426], [2.203, 1.944, 13.38], [0.488, 7.87, 9.839], [10.038, 2.722, 10.863], [6.276, 6.697, 11.986], [4.112, 3.984, 8.557], [5.928, 7.349, 8.504], [10.37, 1.303, 6.157], [6.94, 6.137, 10.616], [10.16, 1.33, 13.964], [1.483, 3.366, 7.849], [6.835, 3.203, 12.748], [2.441, 9.868, 10.608], [0.16, 3.163, 12.261], [3.621, 4.02, 11.13], [8.346, 4.826, 5.378], [6.956, 3.801, 18.792], [3.4, 4.96, 22.708], [10.399, 10.209, 22.705], [8.612, 1.078, 20.882], [6.899, 7.487, 22.518], [10.364, 6.292, 18.998], [3.404, 9.573, 19.018], [3.286, 7.863, 20.368], [5.057, 6.373, 20.667], [1.71, 1.126, 20.728], [2.92, 6.848, 18.507], [10.4, 3.486, 24.093], [1.562, 8.879, 20.624], [8.648, 2.192, 24.465], [6.996, 6.326, 18.88], [1.65, 0.823, 22.987], [1.568, 3.647, 20.615], [5.149, 7.445, 24.473], [3.4, 3.485, 24.09], [1.856, 1.159, 17.626], [5.152, 0.822, 22.987], [4.641, 8.207, 16.782], [10.343, 9.092, 18.752], [5.213, 1.016, 20.929], [3.398, 2.234, 22.504], [8.589, -0.208, 19.081], [7.196, 7.487, 16.224], [1.654, 4.632, 24.524], [3.4, 10.207, 22.702], [8.65, 6.078, 23.005], [1.649, 2.192, 24.458], [5.249, 0.075, 17.222], [1.602, 5.105, 19.142], [8.65, 9.889, 24.521], [10.401, 4.962, 22.712], [6.865, 7.667, 20.366], [10.399, 8.742, 24.1], [1.395, -0.1, 19.1], [6.89, 1.013, 19.026], [5.15, 2.191, 24.459], [10.392, 2.238, 22.506], [8.648, 5.083, 19.08], [5.15, 4.631, 24.523], [10.342, 7.742, 20.368], [10.391, 7.489, 22.518], [8.647, 7.446, 24.48], [9.644, 2.003, 16.446], [6.898, 2.235, 22.505], [9.219, 9.438, 14.328], [8.649, 0.825, 22.99], [6.972, 2.479, 20.41], [5.152, 6.074, 23.001], [6.901, 3.484, 24.093], [8.548, 8.868, 20.516], [5.142, 8.902, 20.676], [6.669, 9.044, 18.714], [3.674, 1.328, 16.933], [3.4, 8.74, 24.096], [6.902, 4.96, 22.71], [1.651, 9.888, 24.518], [10.371, 2.458, 20.412], [5.149, 9.887, 24.519], [1.647, 7.446, 24.472], [8.652, 4.633, 24.525], [5.351, 4.986, 19.119], [3.424, 2.676, 20.452], [6.9, 8.74, 24.099], [5.251, 3.602, 20.704], [1.65, 6.075, 23.001], [6.901, 10.207, 22.705], [3.398, 7.485, 22.516], [8.605, 6.348, 20.844], [10.163, 1.064, 18.995], [6.07, 9.564, 14.605], [9.096, 4.969, 16.881], [5.862, 2.958, 14.468], [4.133, 1.586, 18.901], [3.039, 0.338, 15.332], [4.892, 6.51, 14.832], [6.594, 6.129, 15.08], [10.424, 3.71, 18.694], [4.852, 1.314, 13.527], [5.208, -0.135, 19.351], [10.492, 3.848, 16.656], [8.708, 3.656, 20.584], [4.877, 5.457, 17.147], [5.693, 10.076, 12.602], [6.845, 4.289, 15.38], [0.597, 3.61, 14.822], [7.325, 1.552, 14.853], [3.625, 6.733, 16.644], [7.186, 6.304, 13.285], [8.115, 10.133, 16.822], [1.562, 4.828, 17.066], [3.448, 4.202, 19.062], [8.909, 0.755, 15.279], [6.401, 9.247, 16.404], [1.752, 6.373, 20.822], [4.643, 2.675, 15.88], [2.378, 7.009, 15.159]]}, "run_times": ["melt and quench of 2 cells with the learned potential PET-MAD, 64 runs (172 atoms): 2,460 to 5,323 s each on 4 vCPUs (AMD EPYC, Intel Xeon).", "r²SCAN relaxation, 128 runs (172 atoms): 103 to 619 s each on 16 vCPUs (AMD EPYC, Intel Xeon).", "HSE06 single point, 4 runs (172 atoms): 422 to 573 s each on 16 vCPUs (AMD EPYC)."]}